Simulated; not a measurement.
{"formula": "RbCeMgBr6", "space_group": "P-31c", "property": "magnetic ground state among collinear orders", "method": {"name": "r²SCAN+U (U = 1 eV on Ce)", "program": "dft", "known_error": "On oxides and halides of Ce and uranium we have tested it on only two measured magnets, which are too few to give its error."}, "notes": ["The moments are spins alone, and a site's is that within a sphere whose radius is about 0.4 of its atom's shortest bond.", "This is the lowest state found from seven collinear starts.", "In our tests on UO₂, CeO₂ and CeF₃, the gap in r²SCAN+U was about 1 to 3 eV too narrow (against the measured gaps in Chen and Kaltsoyannis, J. Phys. Chem. C 126, 11426, 2022; Lukens et al., Chemical Science, 2023; and Itoh et al., Journal of Luminescence, 2009)."], "caution": "Some of these results are doubtful; see the notes after them.", "structure": {"cell": {"a": 7.298, "c": 14.984}, "sites": [["Rb", "2b", 0, 0, 0], ["Ce", "2c", "1/3", "2/3", 0.25], ["Mg", "2d", "2/3", "1/3", 0.25], ["Br", "12i", 0.0238, 0.3806, 0.6437]], "relaxed_in": "r²SCAN+U (U = 1 eV on Ce)", "starting_structure": "a calculated one from the Alexandria database"}, "values": {"magnetic_order": "ferromagnetic", "kind_of_order_is_decided_in_this_method": false, "net_moment_μB_per_formula_unit": 1.0, "magnetisation_T": 0.034, "site_moments_μB": {"Ce": 1.01}}, "ground_state": {"method": "r²SCAN+U", "program": "dft", "energy_above_hull_meV_per_atom": 32}, "notes_on_the_results": {"notes": ["The magnetic order is undecided, since the lowest states are too close to rank with confidence. One of them has opposed spins and no net moment, and the values are for another. The spins lie 7.3 Å or more apart and hardly couple, so they would be paramagnetic at all but the lowest temperatures.", "The electrons with a U may settle in several states, and this is the lowest that a search found in this cell. The moment on Ce is the spin alone, without the orbital moment, which opposes the spin and is usually larger. A run that starts from free atoms' orbitals, with high parallel spins, ends instead in another insulating state. That lies 25 meV per atom above the lowest state that a search of the orbitals finds, with both on a starting guess that a learned potential had relaxed and DFT hadn't."]}}